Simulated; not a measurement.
{"formula": "GeSe2", "space_group": "Ibam", "property": "quasiparticle band gap", "method": {"name": "G₀W₀ from r²SCAN, without phonons or spin–orbit coupling, but for the values that name the coupling", "program": "dft", "known_error": "In our tests on 44 semiconductors without heavy atoms, none an oxide, G₀W₀ from r²SCAN missed the measured band gap by 0.15 eV on average, and was more often too wide."}, "notes": ["For the gap with spin–orbit coupling, each band edge is moved as the coupling moves it in r²SCAN.", "Excitons absorb light below this gap: by some tens of meV in a covalent semiconductor, by up to several tenths of an eV in an oxide, and by 1 to 4 eV where molecular ions or separate groups, such as NO₂⁻ or VO₄³⁻, hold them.", "The DFT code gives the quasiparticle levels, and our own scripts extrapolate them in plane waves and k-points and interpolate them onto a denser mesh of k-points.", "Coordinates of k are in the reciprocal axes of the conventional cell."], "caution": "Some of these results are doubtful; see the notes after them.", "structure": {"cell": {"a": 6.254, "b": 9.082, "c": 6.135}, "sites": [["Ge", "4a", 0, 0, 0.25], ["Se", "8j", 0.2165, 0.1319, 0]], "relaxed_in": "r²SCAN+rVV10", "starting_structure": "a calculated one from the Alexandria database"}, "values": {"band_gap_eV": 2.35, "gap_type": "indirect", "valence_top_at": "Γ", "conduction_bottom_at": "zone-boundary point k = (0, 1, 0)", "least_direct_gap_eV": 2.5, "least_direct_gap_at": "zone-boundary point k = (0, 1, 0)", "numerical_error_eV": 0.06, "quasiparticle_weight_at_valence_top": 0.77, "quasiparticle_weight_at_conduction_bottom": 0.79, "gap_between_the_same_states_in_r²SCAN_eV": 1.2, "gap_between_the_same_states_with_bare_exchange_eV": 7.1, "band_gap_with_spin_orbit_eV": 2.28, "least_direct_gap_with_spin_orbit_eV": 2.5}, "measured": ["Measured on GeSe2 (P21/c): band gap 2.74 eV (at an unstated temperature).", "Measured on GeSe2 (P21/c): band gap 2.5 eV (crystalline).", "Measured on GeSe2 (amorphous): optical gap 2.2 eV (optical absorption).", "Measured on GeSe2 (amorphous): optical gap 2.25 eV."], "ground_state": {"method": "r²SCAN+rVV10", "program": "dft", "energy_above_hull_meV_per_atom": 40, "band_gap_eV": 1.15, "magnetic_order": "none"}, "notes_on_the_results": {"notes": ["G₀W₀ starts from r²SCAN without rVV10, whose gap on this structure is 1.18 eV.", "In r²SCAN+rVV10 the valence-band top is at a point near k = (0.66, 0, 0), where G₀W₀'s band is too near its own top to tell which is higher.", "On 64 k-points, with the screening and the empty bands cut off at 100 eV, G₀W₀'s gap is an unconverged 2.25 eV. Extrapolating the mesh, from 32 and 64 points, changes that by +0.02 eV. Extrapolating the basis, by runs with harder PAW files and cutoffs of up to 260 eV on a coarser mesh, and by a remainder that is fitted to higher cutoffs in small cells, changes it by +0.08 eV. The numerical error is about ±0.06 eV, mostly from the basis.", "The remaining notes are on the crystal's structure and ground state.", "The crystal lies 40 meV per atom above another structure of this formula, one from the Materials Project in space group I-42d, whose strongest bonds, judged by their lengths, form a three-dimensional network."]}, "run_times": {"this_property": ["G₀W₀@r²SCAN quasiparticle energies with their ground state, 5 runs (6 atoms): from 6 s (4 k-points, 442 bands, 100 eV screening cutoff) to 58 s (4 k-points, 1,705 bands, 260 eV screening cutoff) on 4 vCPUs (AMD EPYC), summing to 1.9 min.", "G₀W₀@r²SCAN quasiparticle energies with their ground state (6 atoms, 4×4×4 k-mesh, 442 bands, 100 eV screening cutoff): 14 s on 16 vCPUs (AMD EPYC).", "r²SCAN+rVV10 single point with band energies (6 atoms, 48 k-points, bands at 12 k-points): 7 s on 4 vCPUs (AMD EPYC).", "r²SCAN single point, 2 runs (6 atoms): 3 s (48 k-points) and 7 s (6×6×6 k-mesh) on 4 vCPUs (AMD EPYC).", "r²SCAN single point with band energies, 2 runs (6 atoms, 48 k-points): 5 s (bands at 15 k-points) and 8 s (bands at 77 k-points) on 4 vCPUs (AMD EPYC).", "r²SCAN+SOC single point with band energies (6 atoms, 48 k-points, with a search for the band edges over many further k-points): 8 s on 16 vCPUs (AMD EPYC).", "r²SCAN single point with band energies (6 atoms, 48 k-points, bands at 1 k-point): 5 s on 4 vCPUs (AMD EPYC).", "r²SCAN+rVV10 single point with band energies (6 atoms, 48 k-points, bands at 1 k-point): 8 s on 4 vCPUs (AMD EPYC).", "Together these used 17 vCPU-minutes."]}}